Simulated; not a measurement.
{"formula": "Y5ScS6", "space_group": "C2/m", "property": "plasma frequency and Fermi velocity", "method": {"name": "r²SCAN", "program": "The DFT code and BoltzTraP2 26.3.1", "known_error": "In our tests on 28 metals, its plasma frequencies missed the measured ones by 13% in the median and were mostly too high, most of all in the magnets Fe and FeSn, at 1.7 and 2.6 times the measured."}, "notes": ["BoltzTraP2 interpolated the bands from 14414 irreducible k-points. The sums over the Fermi surface are at 300 K, without spin–orbit coupling. The plasma frequency is Drude's, unscreened. All electrons are taken to have one mean free path λ, which isn't calculated. Correlations that make electrons heavier are left out."], "structure": {"cell": {"a": 6.706, "b": 11.611, "c": 6.718, "beta": 109.49}, "sites": [["Y", "2a", 0, 0, 0], ["Y", "4g", 0, 0.3301, 0], ["Y", "4h", 0, 0.1667, 0.5], ["Sc", "2d", 0, 0.5, 0.5], ["S", "4i", 0.2575, 0, 0.7465], ["S", "8j", 0.2434, 0.3378, 0.7436]], "relaxed_in": "r²SCAN", "starting_structure": "a calculated one from the Alexandria database"}, "values": {"plasma_frequency_eV": 6.04, "rms_fermi_velocity_1e5_m_per_s": 7.83, "resistivity_times_mean_free_path_1e-16_ohm_m2": 11.2, "lowest_plasma_frequency_eV": 5.94, "highest_plasma_frequency_eV": 6.21, "resistivity_times_mean_free_path_along_best_axis_1e-16_ohm_m2": 10.7, "resistivity_times_mean_free_path_along_worst_axis_1e-16_ohm_m2": 11.5}, "ground_state": {"method": "r²SCAN", "program": "dft", "energy_above_hull_meV_per_atom": 14, "magnetic_order": "none"}, "notes_on_the_results": {"notes": ["The plasma frequency is 6.21 eV at 6° from [101], 5.95 at 5° from [10−1] and 5.94 along b, with a root mean square of 6.04. On their own k-mesh, these sums have 0.47 states per eV and atom at the Fermi level.", "The resistivity times λ is 10.7 × 10⁻¹⁶ Ω m² at 2° from [101], 11.4 along b and 11.5 at 2° from [10−1], with a harmonic mean of 11.2."]}, "run_times": {"this_property": ["r²SCAN single point with band energies, 6 runs (12 atoms, 192 k-points): from 11 s (bands at 86 k-points) to 57 s (bands at 1,828 k-points) on 16 vCPUs (AMD EPYC), summing to 2.7 min.", "BoltzTraP2, band interpolation and Boltzmann transport, 4 runs (12 atoms, 7 bands): from 5 s (86 irreducible k-points) to 19 s (1,828 irreducible k-points) on 4 vCPUs (AMD EPYC), summing to 43 s.", "BoltzTraP2, band interpolation and Boltzmann transport, 2 runs (12 atoms, 7 bands): 2.8 min (4,906 irreducible k-points) and 6.8 min (14,414 irreducible k-points) on 32 vCPUs.", "r²SCAN single point with band energies, 14 runs (12 atoms, 192 k-points): from 19 s (bands at 320 k-points) to 57 s (bands at 1,802 k-points) on 16 vCPUs (AMD EPYC), summing to 10 min.", "Together these used 8.7 vCPU-hours."]}}